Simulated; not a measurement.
{"formula": "K3NaCu2P2", "space_group": "Pm", "property": "relaxed structure and formation energy", "method": {"name": "r²SCAN", "program": "dft", "known_error": "On compounds other than oxides and halides in our tests, it missed measured formation enthalpies by 0.06 eV per atom and volumes by 1.6% on average. Its competing phases and elements may have used any of our builds. Put on one zero, their energies agreed within 0.13 meV per atom in nine of ten, but about one magnetic run in fifty ended in another state."}, "notes": ["A learned potential took the relaxation's first steps, and DFT finished it. No distortion of lower symmetry was looked for, except any that an order of spins or orbitals brings, so the crystal may be unstable against one.", "The hull is built from a list of measured and predicted phases of these elements, in the same method. Most of those were relaxed by a learned potential and then loosely by DFT, which in a few left the potential's cell as it was.", "In our tests the cohesive energies of 22 transition metals missed by 0.4 eV per atom on average, and a compound carries its elements' errors in proportion.", "A label such as K1 counts that element's sites, in the structure's order.", "The formation energy is relative to bcc K, bcc Na, fcc Cu and black P (measured enthalpies usually start from red P or else from white P, which lies higher).", "Our list of phases has no other structure of this formula, so none was compared.", "The gap in r²SCAN is typically 20 to 30% too narrow, by our tests."], "structure": {"cell": {"a": 5.987, "b": 5.509, "c": 6.172, "beta": 104.57}, "sites": [["K", "1a", 0, 0, 0], ["K", "1a", 0.3521, 0, 0.6761], ["K", "1b", 0.0824, 0.5, 0.3745], ["Na", "1b", 0.7089, 0.5, 0.6783], ["Cu", "2c", 0.5503, 0.2462, 0.2019], ["P", "1a", 0.78, 0, 0.4471], ["P", "1b", 0.3443, 0.5, 0.9498]], "relaxed_in": "r²SCAN", "before_relaxation": {"source": "a calculated one from the Open Quantum Materials Database", "space_group": "Pm", "cell": {"a": 6.047, "b": 5.597, "c": 6.117, "beta": 105.04}, "sites": [["K", "1a", 0, 0, 0], ["K", "1a", 0.3523, 0, 0.6716], ["K", "1b", 0.0718, 0.5, 0.3761], ["Na", "1b", 0.7007, 0.5, 0.6874], ["Cu", "2c", 0.5456, 0.248, 0.2006], ["P", "1a", 0.7794, 0, 0.4454], ["P", "1b", 0.3307, 0.5, 0.9478]]}}, "values": {"formation_energy_eV_per_atom": -0.428, "energy_above_hull_meV_per_atom": 18, "cohesive_energy_eV_per_atom": 2.7, "band_gap_eV": 1.16, "gap_is_direct": false, "least_direct_gap_eV": 1.38, "density_g_per_cm3": 2.78, "volume_Å3_per_atom": 24.63, "magnetic_order": "none", "dimensions_of_bonding": 3, "is_polar": true, "nearest_neighbours_Å": {"Cu–P": 2.22, "Na–P": 3.07, "K–P": 3.22, "K–K": 3.25, "K–Na": 3.26}, "neighbours": {"K1": "4 K (1 at 3.25, 2 at 3.55 and 1 at 3.89 Å), 4 P (1 at 3.33, 1 at 3.34 and 2 at 3.50 Å), 4 Cu (2 at 3.49 and 2 at 3.51 Å) and 2 Na at 3.58 Å", "K2": "4 P (1 at 3.22, 2 at 3.24 and 1 at 3.36 Å), 4 K (1 at 3.25, 2 at 3.49 and 1 at 3.89 Å), 4 Cu (2 at 3.44 and 2 at 3.68 Å) and 2 Na at 3.48 Å", "K3": "2 Na at 3.26 and 3.75 Å, 4 P (1 at 3.38, 2 at 3.39 and 1 at 3.50 Å), 4 Cu (2 at 3.40 and 2 at 3.53 Å) and 4 K (2 at 3.49 and 2 at 3.55 Å)", "Na": "3 P (1 at 3.07 and 2 at 3.18 Å), 2 Cu at 3.18 Å and 6 K at 3.26 to 3.75 Å [1 more P at 3.75 Å]", "Cu": "2 P at 2.22 and 2.23 Å (176° apart), 2 Cu at 2.71 and 2.80 Å, 1 Na at 3.18 Å and 5 K at 3.40 to 3.53 Å", "P1": "2 Cu at 2.23 Å (75° apart), 2 Na at 3.18 Å and 6 K at 3.22 to 3.39 Å", "P2": "2 Cu at 2.22 Å (78° apart), 1 Na at 3.07 Å and 6 K (2 at 3.24, 1 at 3.38 and 3 at 3.50 Å)"}, "lowest_mixture_of_other_formulas": [{"formula": "K2CuP", "space_group": "Cmcm", "share_of_atoms": 0.75, "formation_energy_eV_per_atom": -0.439, "structure_is_from": "the Materials Project"}, {"formula": "Na2CuP", "space_group": "Cmcm", "share_of_atoms": 0.25, "formation_energy_eV_per_atom": -0.468, "structure_is_from": "the Materials Project"}], "energy_above_that_mixture_meV_per_atom": 18}, "notes_on_the_results": {"notes": ["Through its 3 P, Na shares corners with 2 Na (Na–P–Na 120°). That count leaves out K and Cu.", "No moments survive from a start with parallel spins.", "The band gap is indirect, from the zone-boundary point k = (0.5, 0, −0.5) to Γ. The least direct gap lies at Γ. Here k is in the reciprocal axes of the conventional cell."]}, "run_times": {"relaxation_and_ground_state": ["The learned potential PET-MAD, first guess at the structure, which DFT may not use (8 atoms): 9 s on 4 vCPUs (AMD EPYC).", "r²SCAN single point, 2 runs (8 atoms): 16 s (48 k-points, spin-polarised) and 16 s (200 k-points) on 4 vCPUs (Intel Xeon).", "r²SCAN relaxation (8 atoms, 48 k-points, 6 steps): 15 s on 4 vCPUs (Intel Xeon).", "r²SCAN single point with band energies, 3 runs (8 atoms, 40 k-points): from 9 s (bands at 10 k-points) to 38 s (bands at 123 k-points) on 4 vCPUs (Intel Xeon), summing to 58 s.", "Together these used 7.6 vCPU-minutes."]}}